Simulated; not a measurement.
{"formula": "Eu2GdSbO6", "space_group": "I4/m", "property": "band gap", "method": {"name": "HSE06, without phonons or spin–orbit coupling", "program": "our DFT code", "known_error": "In our tests on three rock-salt chalcogenides of divalent europium, HSE06's gap was 1 to 1.5 eV narrower than the measured one, and we have no test on its other compounds."}, "notes": ["With divalent europium this gap depends on the code: VASP's is usually about 0.3 eV narrower than our DFT code's.", "HSE06 with spin–orbit coupling isn't set up here for magnets.", "Spin–orbit coupling, which is left out, may change this gap.", "The remaining notes are on the crystal's structure and ground state.", "r²SCAN can make the volume of a compound of divalent Eu 5% too small.", "r²SCAN puts europium's filled 4f states too high, so the real gap may be much wider than r²SCAN's.", "The ground state's two gaps alone don't show whether spin–orbit coupling has inverted the bands.", "r²SCAN can choose the wrong magnetic order, or give one to a crystal that really has none."], "caution": "The crystal's structure or ground state is in some doubt; see the notes after the results.", "values": {"band_gap_eV": 2.42, "gap_type": "direct", "valence_top_at": "Γ", "conduction_bottom_at": "Γ", "least_direct_gap_eV": 2.42, "band_gap_with_spin_orbit_eV": null}, "structure": {"cell": {"a": 5.822, "c": 8.432}, "sites": [["Eu", "4d", 0, 0.5, 0.25], ["Gd", "2a", 0, 0, 0], ["Sb", "2b", 0, 0, 0.5], ["O", "4e", 0, 0, 0.2649], ["O", "8h", 0.202, 0.3335, 0]], "relaxed_in": "r²SCAN", "starting_structure": "a calculated one from the Open Quantum Materials Database"}, "ground_state": {"method": "r²SCAN", "program": "our DFT code", "energy_above_hull_meV_per_atom": 104, "band_gap_eV": 0.48, "band_gap_with_spin_orbit_eV": 0.27, "magnetic_order": "ferromagnetic"}, "notes_on_the_results": {"notes": ["Both edges belong to the majority spin.", "The remaining notes are on the crystal's structure and ground state.", "Going by its formulas, the lowest mixture of competing phases holds more trivalent Eu than the crystal does. r²SCAN binds that ion too weakly, and so puts the crystal too low against that mixture."]}, "run_times": {"this_property": ["Our DFT code, HSE06 single point (10 atoms, 4×4×4 k-mesh, spin-polarised): 25 s on 16 vCPUs (Intel Xeon)."]}}